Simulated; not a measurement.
{"film": "amorphous In–Ga–Zn oxide (In:Ga:Zn = 3:1:2)", "defect": "one added H", "method": "Plane-wave PAW DFT in VASP 6.6.1, with the potentials In_d, Ga_d_GW, Zn, O and H, at 450 eV, in a periodic amorphous cell of about 72 metal atoms, made self-consistent at the one k-point (¼, ¼, ¼). Each run begins with a rough one in PBEsol, which in a charged cell gives a BRMIX warning, as it starts from neutral atoms. Every run is a single point at a structure that r²SCAN relaxed in our DFT code, in a cell that a learned potential had quenched. A defect's structure is a minimum from a search about one site. It needn't be the lowest there, nor its charge the stable one. The cell has one defect for about 100 O, and a uniform background cancels any charge. Its O are matched to the perfect film's by the least movement, which also names any vacant site, and a distance from the defect is from the nearest of that site and its H. r²SCAN and LAK are meta-GGAs, and HSE06 is a screened hybrid. A hyperfine coupling, as ESR or ENDOR sees it, is between the cell's one unpaired electron and a nucleus, with the atoms at rest, scalar relativity and no spin–orbit coupling. It has an isotropic (Fermi contact) part and a dipolar one, and its principal values include both. The core's polarisation is included for O, and left out for the metals. The nuclear g-factors are 5.586 for ¹H, −0.758 for ¹⁷O, 1.231 for ¹¹⁵In, 1.344 for ⁶⁹Ga and 0.350 for ⁶⁷Zn, from PySCF's table. An atom's spin is that within its own sphere, so the atoms' spins add up to less than one, and H's small sphere holds only about 37% of a neutral H atom's. The spread is the share of the atoms over which the spin lies, by the participation ratio of their spins' sizes. The pattern's standard deviation is that in field of all the ESR lines together, resolved splittings included, from the couplings of all the cell's In, Ga and H, taken as those isotopes, over all directions, at a g of 2 and in a much greater field. It isn't one line's width, and where one nucleus gives most of it, ESR may see separate lines. In, Ga and Zn count as bonded to O within 2.65, 2.35 and 2.5 Å, and to H within 2.45, 2.2 and 2.25, and H to O within 1.3.", "film's_making": "The film is modelled by 7 cubic, periodic and stoichiometric cells of 168 atoms, with no surface and no hydrogen of their own. A learned potential cooled each from a melt, at 10 K/ps from 1,900 to 700 K, at no pressure. 1 more of this film's cells was dropped for beginning to crystallise. r²SCAN relaxed the cells to zero pressure, though a cube keeps a shear stress of about 1 GPa, and aged them: it put a vacancy (neutral, and +2) or a proton at each O, or a hydride beside each metal atom, relaxed, undid that and relaxed again, and kept any form that was over 0.04 eV lower with no O–O or metal–metal bond. A wider search can still find lower ones. A sputtered or ALD film isn't made so, and its structure may differ.", "known_errors": "Such a form is almost never the stable one, and many sites have none. Of about 2,100, 99% lay over the mean of the two neighbouring charges in HSE06, and a neutral H atom by 1.7 to 3.2 eV. In eight small radicals in r²SCAN, each element's largest principal values were on average within 3% of those of PySCF with all electrons. In another, whose spin lies in a p orbital of O, r²SCAN's isotropic part there was 50% too large, and HSE06's 4%. At a Zn with spin in its d shell, the core's term that is left out can exceed the isotropic coupling. In six defects' cells in r²SCAN, four k-points moved the largest isotropic coupling by at most 3%, though in three the gap closed, so a larger cell, which wasn't tried, might not hold the electron so. LAK's and HSE06's values are at r²SCAN's structure, and would differ at their own. No second code has repeated a film.", "lab_check": "Against the largest principal values at ten nuclei, of interstitial Zn in ZnSe, H in CaF₂, muonium in MgO and the radicals ZnH, GaO and InO, HSE06's median miss was 5%, with eight within 30%, which passes our bars of 15% and three quarters. r²SCAN's was 5%, and LAK's 6%. But the only Ga and In among them, in GaO and InO, were 46 and 68% too small in HSE06, 30 and 44% in r²SCAN, and 10 and 12% in LAK. We found no measured coupling of a vacancy, or in a film.", "series": "Hyperfine couplings: added H atoms in amorphous In–Ga–Zn oxide (In:Ga:Zn = 3:1:2)", "cell": {"name": "cell 4, site 103", "atoms_with_no_defect": "In36 Ga12 Zn24 O96", "side_Å": 12.93, "film's_density_g/cm³": 6.19}, "charge": "0", "hydrogen_is": "H on metal", "about_this_form": ["This form is a minimum in r²SCAN, but not in HSE06. Relaxing it in HSE06 in our DFT code led to another structure, with a move of 1.7 Å and a formation energy about 2.7 eV lower, whose highest electron lies in the conduction band. All values here, HSE06's included, are at r²SCAN's structure."], "electrons": "one fewer than O²⁻, OH⁻, H⁻ and H₂ need, as with a neutral H atom or a hole on O", "spin's_spread": {"r²SCAN": 0.037, "LAK": 0.037, "HSE06": 0.033}, "atom_with_the_most_spin_in_its_sphere": {"r²SCAN": "H 168", "LAK": "H 168", "HSE06": "H 168"}, "nuclei,_which_are_any_H_and_the_atoms_with_the_most_spin_or_contact_density": [{"nucleus": "¹H of atom 168", "neighbours_(and_how_many_O_each_metal_has)": "Zn at 1.75 Å (4 O), Zn at 1.90 Å (4 O); nearest O at 2.20 and 2.38 Å", "spin_in_s,_p_and_d": {"r²SCAN": "0.212 0.001 0.000", "LAK": "0.212 0.001 0.000", "HSE06": "0.236 0.000 0.000"}, "isotropic_coupling_MHz": {"r²SCAN": 824, "LAK": 817, "HSE06": 899}, "principal_values_MHz": {"r²SCAN": [821, 824, 826], "LAK": [814, 818, 820], "HSE06": [895, 899, 902]}}, {"nucleus": "¹⁷O of atom 135", "neighbours_(and_how_many_O_each_metal_has)": "Ga at 1.86 Å (4 O), Zn at 2.00 Å (4 O), In at 2.23 Å (5 O); H at 2.20 Å", "from_the_defect_Å": 2.2, "in_the_perfect_film": "Ga at 1.86 Å (4 O), Zn at 1.94 Å (4 O), In at 2.20 Å (5 O)", "moved_from_there_Å": 0.36, "spin_in_s,_p_and_d": {"r²SCAN": "0.009 0.171 0.000", "LAK": "0.009 0.183 0.000", "HSE06": "0.010 0.176 0.000"}, "isotropic_coupling_MHz": {"r²SCAN": -74, "LAK": -82, "HSE06": -70}, "principal_values_MHz": {"r²SCAN": [-41, -42, -139], "LAK": [-49, -50, -146], "HSE06": [-36, -37, -137]}}, {"nucleus": "¹⁷O of atom 147", "neighbours_(and_how_many_O_each_metal_has)": "Ga at 1.84 Å (5 O), Zn at 1.93 Å (4 O), In at 2.12 Å (6 O)", "from_the_defect_Å": 2.38, "in_the_perfect_film": "Ga at 1.83 Å (5 O), Zn at 1.90 Å (4 O), In at 2.12 Å (6 O)", "moved_from_there_Å": 0.06, "spin_in_s,_p_and_d": {"r²SCAN": "0.003 0.095 0.000", "LAK": "0.003 0.101 0.000", "HSE06": "0.003 0.088 0.000"}, "isotropic_coupling_MHz": {"r²SCAN": -21.8, "HSE06": -19.5}, "principal_values_MHz": {"r²SCAN": [-3.5, -3.6, -58.3], "LAK": [-8.4, -8.7, -63.3], "HSE06": [-2.3, -2.4, -53.6]}}, {"nucleus": "⁶⁷Zn of atom 68", "neighbours": "O at 1.97, 1.99, 2.00 and 2.25 Å; H at 1.75 Å; nearest metal Zn at 2.89 Å", "from_the_defect_Å": 1.75, "in_the_perfect_film": "O at 1.94, 1.98, 1.98 and 2.12 Å; nearest metal Zn at 3.03 Å", "moved_from_there_Å": 0.07, "spin_in_s,_p_and_d": {"r²SCAN": "-0.003 0.008 0.054", "LAK": "-0.004 0.006 0.056", "HSE06": "-0.004 0.010 0.047"}, "isotropic_coupling_MHz": {"r²SCAN": -16.4, "LAK": -16.7, "HSE06": -19.6}, "principal_values_MHz": {"r²SCAN": [-1.5, -18.6, -29.1], "LAK": [-1.4, -18.9, -29.8], "HSE06": [-4.7, -22.6, -31.4]}}, {"nucleus": "⁶⁷Zn of atom 70", "neighbours": "O at 1.93, 1.99, 2.02 and 2.10 Å; H at 1.90 Å; nearest metal Zn at 2.89 Å", "from_the_defect_Å": 1.9, "in_the_perfect_film": "O at 1.90, 1.98, 2.02 and 2.06 Å; nearest metal In at 2.98 Å", "moved_from_there_Å": 0.16, "spin_in_s,_p_and_d": {"r²SCAN": "-0.008 0.000 0.040", "LAK": "-0.009 -0.001 0.041", "HSE06": "-0.009 0.001 0.033"}, "isotropic_coupling_MHz": {"r²SCAN": -37.9, "LAK": -36.7, "HSE06": -38.9}, "principal_values_MHz": {"r²SCAN": [-27.7, -39.7, -46.2], "LAK": [-26.2, -38.5, -45.2], "HSE06": [-29.2, -41.1, -46.5]}}, {"nucleus": "¹¹⁵In of atom 19", "neighbours": "O at 2.00, 2.08, 2.23, 2.24 and 2.25 Å; nearest metal Zn at 3.13 Å", "from_the_defect_Å": 2.74, "in_the_perfect_film": "O at 2.01, 2.08, 2.20, 2.23 and 2.26 Å; nearest metal Zn at 3.16 Å", "moved_from_there_Å": 0.07, "spin_in_s,_p_and_d": {"r²SCAN": "-0.002 -0.002 0.001", "LAK": "-0.002 -0.003 0.000", "HSE06": "-0.002 -0.002 0.000"}, "isotropic_coupling_MHz": {"r²SCAN": -42.7, "LAK": -45.9, "HSE06": -47.6}, "principal_values_MHz": {"r²SCAN": [-41.4, -42.3, -44.5], "LAK": [-44.2, -44.9, -48.5], "HSE06": [-46.3, -47.3, -49.1]}}, {"nucleus": "¹¹⁵In of atom 30", "neighbours": "O at 2.12, 2.14, 2.17, 2.19, 2.25 and 2.36 Å; nearest metal Zn at 3.02 Å", "from_the_defect_Å": 3.52, "in_the_perfect_film": "O at 2.12, 2.14, 2.17, 2.20, 2.26 and 2.34 Å; nearest metal Zn at 2.98 Å", "moved_from_there_Å": 0.02, "spin_in_s,_p_and_d": {"r²SCAN": "-0.001 -0.001 0.000", "LAK": "-0.001 -0.001 0.000", "HSE06": "-0.001 -0.001 0.000"}, "isotropic_coupling_MHz": {"r²SCAN": -29.6, "LAK": -36.5, "HSE06": -26.2}, "principal_values_MHz": {"r²SCAN": [-29.0, -29.6, -30.2], "LAK": [-35.7, -36.4, -37.3], "HSE06": [-25.7, -26.1, -26.7]}}], "ESR_pattern's_standard_deviation_mT": {"whole": {"r²SCAN": 16.0, "LAK": 16.2, "HSE06": 17.3}, "without_the_nucleus_that_adds_most": {"r²SCAN": 6.2, "LAK": 6.9, "HSE06": 6.4}}, "run_times": ["r²SCAN single point with spin, and hyperfine couplings, in VASP (169 atoms): 3,014 s on 16 vCPUs (Intel Xeon).", "LAK single point with spin, and hyperfine couplings, in VASP (169 atoms): 2,446 s on 16 vCPUs (Intel Xeon).", "HSE06 single point with spin, and hyperfine couplings, in VASP (169 atoms): 3,184 s on 32 vCPUs (Intel Xeon)."]}